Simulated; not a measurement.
{"formula": "LaMg5In7", "space_group": "Imm2", "property": "Bader charges", "method": {"name": "r²SCAN, with Bader's analysis of the density", "program": "our DFT code", "known_error": "In our tests on over 100 crystals, our DFT code's and VASP's mean charges of an element differed by 0.01 e in the median, and by about 0.3 e at most, in perchlorates, where our DFT code's match a calculation with all the electrons."}, "notes": ["Sites are numbered by element in the order of the structure's list, and are given only where an element's atoms differ by 0.05 e or more.", "A Bader charge is not an oxidation state: in a salt it's usually smaller, and in an alloy it also counts how the atoms share the space.", "Our own script averages the atoms' charges, and gives any maximum of the density on a bond between two like atoms of a non-metal or metalloid to those atoms.", "Electrons between the atoms, as in an electride, count as an atom's unless the density has a maximum there."], "structure": {"cell": {"a": 6.256, "b": 10.294, "c": 9.868}, "sites": [["La", "2a", 0, 0, 0], ["Mg", "2b", 0, 0.5, 0.2629], ["Mg", "8e", 0.248, 0.2521, 0.7485], ["In", "2a", 0, 0, 0.3505], ["In", "2a", 0, 0, 0.6524], ["In", "2b", 0, 0.5, 0.7301], ["In", "4d", 0, 0.3108, 0.494], ["In", "4d", 0, 0.3424, 0.0028]], "relaxed_in": "r²SCAN", "starting_structure": "a calculated one from the Alexandria database"}, "values": {"mean_charges_e": {"La": 1.36, "Mg": 1.42, "In": -1.21}, "charges_of_unlike_sites_e": {"Mg1": 1.37, "Mg2": 1.43, "In1": -0.86, "In2": -1.26, "In3": -0.87, "In4": -1.55, "In5": -1.19}, "mean_basin_volumes_Å3": {"La": 26.9, "Mg": 7.9, "In": 35.9}}, "ground_state": {"method": "r²SCAN", "program": "our DFT code", "energy_above_hull_meV_per_atom": 38, "magnetic_order": "none"}, "run_times": {"this_property": ["Our DFT code, r²SCAN single point with Bader charges (13 atoms, 288 k-points): 22 s on 16 vCPUs (AMD EPYC)."]}}